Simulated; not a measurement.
{"material": "Pm-3m LaPb₃(100) on P6₃/mmc Ti(0001)", "family": "joints between two conductors", "design": {"substrate": "Ti", "film": "LaPb3", "fit": 1}, "method": "One abrupt interface between two stoichiometric slabs in vacuum, at 0 K, with the film strained to the substrate. Indices are on the axes of each space group's standard setting. Each crystal was relaxed beforehand in r²SCAN+rVV10 in VASP. The learned potential PET-MAD ranked its faces and endings, and with D3 chose the arrangement, and but for magnetic metals and some other magnets set the film's thinning and inner displacements and each slab's far face, which DFT holds as they are. r²SCAN+rVV10 in our DFT code (PAW, 480 eV, dipole correction) relaxed up to 6 Å on each side of the interface, and the same atoms of each slab alone, for up to three pairs of endings. The values are those of the pair with the highest work of separation less the cost of its two cuts, which is the potential's less what the bare slabs gain in DFT.", "check_against_measurements": {"summary": "The works were compared with published values for 30 pairs. The 6 pairs of solid elements, whose values rest on estimated surface energies, were 0.27 J/m² off (root mean square), but the 24 of a metal on a carbide, nitride or boride, mostly measured as liquid drops and then raised by 28% (the median by which the solid metals' calculated surface energies exceed their liquids' measured surface tensions), were 1.3 J/m² too high on average, and their differences hardly beat predicting none (1.15 against 1.26 J/m²). The work functions of 41 faces, nearly all of elements, were 0.31 eV off, and 0.11 eV too low on average. Works between other compounds, and the distance, are unchecked. About a fifth of the library was added after this comparison: most of its magnets, ordered alloys and semimetals, every crystal of over 24 atoms, and those with Pr, Nd or a noble gas.", "properties": {"work of separation": {"bar": "missed, with an error in a change of 1.18 J/m², against a bar of 0.45 and 1.44 for predicting no change", "least_change_taken_as_resolved": "1.45 J/m²"}, "contact potential": {"bar": "missed, with an error in a change of 0.41 eV, against a bar of 0.30 and 0.82 for predicting no change", "least_change_taken_as_resolved": "0.45 eV"}}}, "warnings": ["Nothing tests how far the two crystals would react in time, or whether this interface could be grown. Other faces, endings or oxygen contents can give very different values."], "substrate": {"formula": "Ti", "space_group": "P6_3/mmc", "lattice_lengths_A": [2.93, 2.93, 4.638], "face": "(0001)", "cells_in_the_ending": 1, "outer_planes_before_relaxing": "Ti, Ti at 2.3 Å", "bare_work_function_eV": 4.69}, "film": {"formula": "LaPb3", "space_group": "Pm-3m", "lattice_lengths_A": [4.921, 4.921, 4.921], "face": "(100)", "cells_in_the_ending": 1, "outer_planes_before_relaxing": "Pb₂, LaPb at 2.5 Å", "on_the_relaxed_bare_face": "each element's outermost atom lies at a depth of 0.0 Å for Pb and 2.7 Å for La", "note": "The lattice lengths are the unstrained crystal's, and the bare levels the strained film's.", "bare_work_function_eV": 4.13}, "fit": "3 cells of LaPb₃(100) on 10 of Ti(0001), with [010] along [1-100], in 74.3 Å² and 86 atoms; the film is strained by +3.1% and −0.8% in the plane and −1.6% along its normal", "values": {"work_of_separation_J_per_m2": 2.66, "shortest_distance_across_A": 2.84, "contact_potential_eV": -0.56}, "standard_errors": {}, "definitions": {"work_of_separation_J_per_m2": "The energy to part the interface into two relaxed slabs, with the film still strained.", "shortest_distance_across_A": "The shortest distance between an atom of the substrate and one of the film.", "contact_potential_eV": "The film's work function less the substrate's, on the bare faces that join."}, "search": ["the learned potential PET-MAD, with D3's dispersion, relaxed 32 placings of 2 pairs of endings, and has a work of separation of 2.73 J/m² for this one", "Ti ends, before relaxing and in one cell of its face, in Ti, Ti at 2.3 Å", "LaPb₃ ends, before relaxing and in one cell of its face, in Pb₂, LaPb at 2.5 Å"], "other_endings": ["in the same DFT with LaPb₃ ending in LaPb, Pb₂ at 2.5 Å, which ranks 0.22 J/m² behind: contact potential −1.35 eV and work of separation 2.43 J/m², with a bare work function of 3.34 eV for LaPb₃ and Pb–Ti nearest across (its joined cell's furthest atom, of Pb, moved 0.35 Å)"], "bonding": "shortest distance across 2.84 Å (Pb–Ti, the film's atom first); contacts within 1.17 times their covalent radii and 0.7 Å of both atoms' shortest: Pb–Ti 24.2 per nm² at 2.84–3.37 Å", "structure": {"cell_A": [[0.0, 5.075, 0.0], [-14.65, 0.0, 0.0], [0.0, 0.0, 38.4]], "symbols": "Ti Ti Ti Ti Ti Ti Ti Ti Ti Ti Ti Ti Ti Ti Ti Ti Ti Ti Ti Ti Ti Ti Ti Ti Ti Ti Ti Ti Ti Ti Ti Ti Ti Ti Ti Ti Ti Ti Ti Ti Ti Ti Ti Ti Ti Ti Ti Ti Ti Ti La Pb Pb Pb La Pb Pb Pb La Pb Pb Pb La Pb Pb Pb La Pb Pb Pb La Pb Pb Pb La Pb Pb Pb La Pb Pb Pb La Pb Pb Pb", "substrate_atoms": 50, "positions_from_the_learned_potential_A": [[-10.26, 0.85, 7.38], [-11.72, 1.69, 9.55], [-10.26, 0.85, 11.91], [-11.72, 1.69, 14.22], [-10.27, 0.82, 16.45], [-11.73, 3.38, 7.38], [-13.18, 4.23, 9.55], [-11.72, 3.38, 11.91], [-13.15, 4.2, 14.28], [-11.71, 3.26, 16.55], [-7.33, 0.85, 7.38], [-8.79, 1.69, 9.55], [-7.32, 0.85, 11.91], [-8.77, 1.72, 14.25], [-7.35, 0.91, 16.49], [-8.8, 3.38, 7.38], [-10.26, 4.23, 9.55], [-8.79, 3.38, 11.91], [-10.26, 4.2, 14.27], [-8.74, 3.46, 16.55], [-4.4, 0.85, 7.38], [-5.86, 1.69, 9.55], [-4.39, 0.85, 11.91], [-5.82, 1.65, 14.26], [-4.39, 0.71, 16.59], [-5.87, 3.38, 7.38], [-7.32, 4.23, 9.55], [-5.86, 3.38, 11.91], [-7.35, 4.24, 14.24], [-5.84, 3.35, 16.4], [-1.47, 0.85, 7.38], [-2.93, 1.69, 9.55], [-1.46, 0.85, 11.91], [-2.96, 1.65, 14.26], [-1.43, 0.91, 16.49], [-2.94, 3.38, 7.38], [-4.39, 4.23, 9.55], [-2.93, 3.38, 11.91], [-4.39, 4.24, 14.2], [-2.95, 3.35, 16.4], [-13.19, 0.85, 7.38], [-14.65, 1.69, 9.55], [-13.18, 0.85, 11.91], [-0.0, 1.71, 14.25], [-13.18, 0.83, 16.45], [-0.01, 3.38, 7.38], [-1.46, 4.23, 9.55], [-0.0, 3.38, 11.91], [-1.44, 4.24, 14.24], [-0.04, 3.45, 16.54], [-9.28, 4.67, 30.79], [-6.84, 2.13, 31.02], [-6.84, 4.68, 28.55], [-9.28, 2.14, 28.59], [-9.28, 4.67, 26.17], [-6.84, 2.13, 26.17], [-6.84, 4.67, 23.75], [-9.28, 2.13, 23.75], [-9.28, 4.62, 21.26], [-6.84, 2.11, 21.43], [-6.78, 4.53, 18.91], [-9.29, 2.04, 18.93], [-4.4, 4.67, 30.79], [-1.96, 2.13, 31.02], [-1.96, 4.68, 28.55], [-4.39, 2.14, 28.59], [-4.39, 4.67, 26.17], [-1.95, 2.13, 26.17], [-1.95, 4.67, 23.75], [-4.39, 2.13, 23.75], [-4.4, 4.73, 21.32], [-1.95, 2.11, 21.43], [-2.0, 4.52, 18.91], [-4.4, 2.31, 18.94], [-14.17, 4.67, 30.79], [-11.73, 2.13, 31.02], [-11.72, 4.68, 28.55], [-14.16, 2.14, 28.59], [-14.16, 4.67, 26.17], [-11.72, 2.13, 26.17], [-11.72, 4.67, 23.75], [-14.16, 2.13, 23.75], [-14.17, 4.63, 21.27], [-11.72, 2.14, 21.46], [-11.72, 4.95, 18.92], [-14.15, 2.05, 18.94]], "relaxed_positions_A": [[-10.26, 0.85, 7.38], [-11.72, 1.69, 9.55], [-10.26, 0.85, 11.91], [-11.72, 1.72, 14.2], [-10.26, 0.85, 16.43], [-11.73, 3.38, 7.38], [-13.18, 4.23, 9.55], [-11.72, 3.38, 11.91], [-13.15, 4.22, 14.26], [-11.72, 3.28, 16.52], [-7.33, 0.85, 7.38], [-8.79, 1.69, 9.55], [-7.32, 0.85, 11.91], [-8.77, 1.72, 14.24], [-7.33, 0.91, 16.45], [-8.8, 3.38, 7.38], [-10.26, 4.23, 9.55], [-8.79, 3.38, 11.91], [-10.29, 4.22, 14.26], [-8.76, 3.46, 16.48], [-4.4, 0.85, 7.38], [-5.86, 1.69, 9.55], [-4.39, 0.85, 11.91], [-5.82, 1.67, 14.24], [-4.39, 0.72, 16.53], [-5.87, 3.38, 7.38], [-7.32, 4.23, 9.55], [-5.86, 3.38, 11.91], [-7.36, 4.25, 14.23], [-5.85, 3.38, 16.38], [-1.47, 0.85, 7.38], [-2.93, 1.69, 9.55], [-1.46, 0.85, 11.91], [-2.97, 1.67, 14.24], [-1.46, 0.91, 16.45], [-2.94, 3.38, 7.38], [-4.39, 4.23, 9.55], [-2.93, 3.38, 11.91], [-4.39, 4.26, 14.18], [-2.94, 3.38, 16.38], [-13.19, 0.85, 7.38], [-14.65, 1.69, 9.55], [-13.18, 0.85, 11.91], [-0.02, 1.72, 14.24], [-13.18, 0.85, 16.43], [-0.01, 3.38, 7.38], [-1.46, 4.23, 9.55], [0.0, 3.38, 11.91], [-1.44, 4.25, 14.23], [-0.03, 3.45, 16.48], [-9.28, 4.68, 30.84], [-6.84, 2.14, 31.08], [-6.84, 4.69, 28.61], [-9.28, 2.14, 28.64], [-9.28, 4.68, 26.23], [-6.84, 2.14, 26.23], [-6.84, 4.68, 23.8], [-9.28, 2.14, 23.8], [-9.28, 4.66, 21.32], [-6.84, 2.14, 21.51], [-6.85, 4.5, 18.88], [-9.31, 2.08, 18.93], [-4.4, 4.68, 30.84], [-1.96, 2.14, 31.08], [-1.95, 4.69, 28.61], [-4.39, 2.14, 28.64], [-4.39, 4.68, 26.23], [-1.95, 2.14, 26.23], [-1.95, 4.68, 23.8], [-4.39, 2.14, 23.8], [-4.4, 4.7, 21.32], [-1.95, 2.14, 21.51], [-1.94, 4.5, 18.88], [-4.4, 2.28, 18.9], [-14.17, 4.68, 30.84], [-11.73, 2.14, 31.08], [-11.72, 4.69, 28.61], [-14.16, 2.14, 28.64], [-14.16, 4.68, 26.23], [-11.72, 2.14, 26.23], [-11.72, 4.68, 23.8], [-14.16, 2.14, 23.8], [-14.16, 4.66, 21.32], [-11.72, 2.14, 21.53], [-11.72, 4.96, 18.89], [-14.14, 2.08, 18.93]], "largest_force_eV_per_A": 0.019}, "run_times": ["structure search with the learned potential PET-MAD and D3 (86 atoms): 97 s on 16 vCPUs (AMD EPYC).", "r²SCAN+rVV10 relaxation of a slab in our DFT code, 5 runs (36 to 86 atoms): 36 to 557 s each on 16 vCPUs (Intel Xeon).", "r²SCAN+rVV10 single point of a slab in our DFT code, 5 runs (36 to 86 atoms): 33 to 332 s each on 16 vCPUs (Intel Xeon)."]}